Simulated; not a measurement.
{"formula": "Ag5Al2", "space_group": "P-1", "property": "plasma frequency and Fermi velocity", "method": {"name": "r²SCAN", "program": "The DFT code and BoltzTraP2 26.3.1", "known_error": "In our tests on 28 metals, its plasma frequencies missed the measured ones by 13% in the median and were mostly too high, most of all in the magnets Fe and FeSn, at 1.7 and 2.6 times the measured."}, "notes": ["BoltzTraP2 interpolated the bands from 7855 irreducible k-points. The sums over the Fermi surface are at 300 K, without spin–orbit coupling. The plasma frequency is Drude's, unscreened. All electrons are taken to have one mean free path λ, which isn't calculated. Correlations that make electrons heavier are left out."], "caution": "The crystal's structure or ground state is in some doubt; see the notes after the results.", "values": {"plasma_frequency_eV": 7.44, "rms_fermi_velocity_1e5_m_per_s": 11.8, "resistivity_times_mean_free_path_1e-16_ohm_m2": 10.9, "lowest_plasma_frequency_eV": 7.27, "highest_plasma_frequency_eV": 7.71, "resistivity_times_mean_free_path_along_best_axis_1e-16_ohm_m2": 10.2, "resistivity_times_mean_free_path_along_worst_axis_1e-16_ohm_m2": 11.3}, "structure": {"cell": {"a": 4.849, "b": 4.98, "c": 5.072, "alpha": 100.05, "beta": 96.87, "gamma": 102.38}, "sites": [["Ag", "1a", 0, 0, 0], ["Ag", "2i", 0.1534, 0.2882, 0.5584], ["Ag", "2i", 0.2925, 0.5937, 0.1425], ["Al", "2i", 0.4183, 0.8529, 0.7151]], "relaxed_in": "r²SCAN", "starting_structure": "a calculated one from the Alexandria database"}, "ground_state": {"method": "r²SCAN", "program": "dft", "energy_above_hull_meV_per_atom": 26, "magnetic_order": "none"}, "notes_on_the_results": {"notes": ["The plasma frequency is 7.71 eV at 9° from [111], 7.35 at 16° from [11−1] and 7.27 at 11° from [1−10], with a root mean square of 7.44. On their own k-mesh, these sums have 0.25 states per eV and atom at the Fermi level.", "The resistivity times λ is 10.2 × 10⁻¹⁶ Ω m² at 5° from [111], 11.2 at 3° from [01−1] and 11.3 at 17° from [1−1−1], with a harmonic mean of 10.9.", "The remaining notes are on the crystal's structure and ground state.", "Another structure of this formula, one from Alexandria in space group C2/c, lies 6 meV per atom below the crystal."]}, "run_times": {"this_property": ["r²SCAN single point with band energies, 14 runs (7 atoms, 384 k-points): from 7 s (bands at 338 k-points) to 32 s (bands at 1,309 k-points) on 16 vCPUs, summing to 3.9 min.", "BoltzTraP2, band interpolation and Boltzmann transport, 3 runs (7 atoms, 4 bands): from 11 s (338 irreducible k-points) to 40 s (2,692 irreducible k-points) on 4 vCPUs (AMD EPYC), summing to 65 s.", "BoltzTraP2, band interpolation and Boltzmann transport (7 atoms, 4 bands, 7,855 irreducible k-points): 2.2 min on 32 vCPUs (AMD EPYC).", "Together these used 2.3 vCPU-hours."]}}